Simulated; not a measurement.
{"material": "amorphous Nb₂Ti₂O₉ on InGaAs₂", "family": "amorphous insulators on silicon, germanium and other cubic channels", "design": {"channel": "InGaAs2", "host": "Ti", "guest": "Nb", "share": 0.5, "nitrogen": 0}, "what": "one cell of amorphous Nb₂Ti₂O₉", "formula": "Nb16Ti16O72", "method": "Quenched from the melt with the learned potential PET-MAD, which also gave the vibrations, and relaxed with its cell in r²SCAN (our DFT code). The gap with vibrations is from one snapshot, so its difference from the gap at rest is noisy. A gap is at Γ. It passes over one filled level for every 20 anions, and up to as many empty ones that are spread over fewer than ten atoms. The optical permittivity is from r²SCAN in VASP.", "check_against_measurements": {"summary": "This method failed its check, against internal photoemission from one group on 12 channels and photoemission from seven groups on silicon. Between channels, a change in the insulator's conduction edge over the channel's valence edge was 0.68 eV off (root mean square), where 0.5 was allowed and predicting no change gives 0.70. A change of insulator was 0.69 eV off for electrons, against 0.64, and 0.87 for holes, against 0.92. Without silica, both were about twice as far off as predicting no change. Against internal photoemission, the conduction edges of insulators other than silica lay 0.5 eV too low on silicon, on average, and 0.5 eV too high on germanium. Barriers for holes were 0.7 eV too high on average, and Al₂O₃'s and HfO₂'s on silicon 0.9 to 2.3 eV too high. Nine of the alloy channels weren't compared, SiGe among them. The channel's gap, which the barrier for electrons subtracts, is unchecked, as are the density, the permittivity and the bonds.", "properties": {}}, "caveats": ["By our own rule, a cell is partly crystallised if its cations' strongest Bragg peak is over half a perfect crystal's. Glassy ones have 0.15 to 0.4 of it, and some lie between.", "The hybrid's gaps of these glasses can miss those of real films by about 2 eV either way. Silica's is 9.9 eV against a measured 8.9 (Afanas'ev and Stesmans, 2000)."], "quench_ps": 14.1, "partly_crystallised": false, "density_g_cm3": 3.33, "optical_permittivity_zz": 3.989, "gap_ev": {"r2scan": 3.477, "hse06": 4.571, "dielectric_dependent_pbe0": 5.341, "dielectric_dependent_pbe0_with_vibrations": 5.133}, "cations": {"Nb": {"anions_around": 5.562, "median_bond_angstrom": 1.939}, "Ti": {"anions_around": 5.0, "median_bond_angstrom": 1.879}}, "largest_force_left_ev_angstrom": 0.051, "structure_from_learned_potential": {"lattice_angstrom": [[12.054, 0.0, 0.0], [0.0, 12.054, 0.0], [0.0, 0.0, 12.054]], "sites_fractional": [["Nb", 0.0974, 0.3668, 0.8208], ["O", 0.936, 0.6989, 0.4782], ["O", 0.572, 0.5034, 0.1166], ["Nb", 0.6353, 0.4272, 0.8005], ["O", 0.5295, 0.9129, 0.3776], ["O", 0.7465, 0.7043, 0.0899], ["O", 0.7744, 0.0566, 0.3661], ["O", 0.1458, 0.4642, 0.2836], ["O", 0.9725, 0.1538, 0.3449], ["O", 0.9966, 0.2323, 0.7927], ["O", 0.5083, 0.6556, 0.5049], ["O", 0.4229, 0.2149, 0.5848], ["O", 0.7267, 0.5692, 0.2822], ["O", 0.771, 0.7159, 0.714], ["Ti", 0.7094, 0.1878, 0.2636], ["Nb", 0.0792, 0.12, 0.8796], ["O", 0.8004, 0.1386, 0.1564], ["O", 0.5775, 0.1206, 0.2924], ["Nb", 0.58, 0.5872, 0.3708], ["Ti", 0.713, 0.5589, 0.1292], ["O", 0.7145, 0.6122, 0.4833], ["Nb", 0.6172, 0.676, 0.6098], ["Ti", 0.8137, 0.857, 0.6431], ["O", 0.9088, 0.473, 0.4089], ["O", 0.9625, 0.8656, 0.6817], ["O", 0.8577, 0.9129, 0.0876], ["O", 0.3339, 0.523, 0.2453], ["Ti", 0.281, 0.3744, 0.2598], ["O", 0.3837, 0.4596, 0.0394], ["O", 0.6393, 0.602, 0.8871], ["O", 0.2227, 0.4456, 0.876], ["O", 0.7515, 0.9621, 0.7216], ["Ti", 0.6867, 0.0011, 0.8561], ["Nb", 0.2881, 0.9391, 0.7992], ["O", 0.5664, 0.0883, 0.8149], ["O", 0.7175, 0.8429, 0.2901], ["O", 0.295, 0.6854, 0.1317], ["O", 0.9907, 0.4734, 0.7983], ["Ti", 0.0718, 0.4057, 0.1364], ["Nb", 0.5185, 0.3424, 0.0942], ["O", 0.9972, 0.095, 0.0107], ["Nb", 0.752, 0.7035, 0.8723], ["Ti", 0.8967, 0.4781, 0.926], ["Ti", 0.4636, 0.0245, 0.3053], ["O", 0.137, 0.7144, 0.3233], ["O", 0.4755, 0.203, 0.0222], ["Nb", 0.8208, 0.8046, 0.1951], ["O", 0.7987, 0.083, 0.9075], ["O", 0.7805, 0.4125, 0.8452], ["Ti", 0.3686, 0.423, 0.8947], ["Ti", 0.0686, 0.9478, 0.6216], ["Nb", 0.9291, 0.0218, 0.4087], ["Ti", 0.3121, 0.1904, 0.4812], ["O", 0.1836, 0.1538, 0.5461], ["O", 0.4035, 0.9617, 0.9242], ["O", 0.335, 0.7823, 0.8245], ["O", 0.1774, 0.987, 0.8939], ["O", 0.4146, 0.5456, 0.8131], ["O", 0.6453, 0.2946, 0.1654], ["O", 0.6155, 0.0535, 0.5395], ["O", 0.0104, 0.3892, 0.9895], ["O", 0.5363, 0.4534, 0.3797], ["O", 0.3535, 0.0799, 0.3892], ["O", 0.204, 0.893, 0.6734], ["O", 0.8136, 0.4781, 0.0629], ["O", 0.4253, 0.9992, 0.1596], ["O", 0.7777, 0.282, 0.3654], ["Ti", 0.846, 0.6039, 0.3979], ["O", 0.5945, 0.2992, 0.7246], ["O", 0.9863, 0.2889, 0.5198], ["O", 0.9097, 0.6925, 0.2728], ["O", 0.8295, 0.9186, 0.5022], ["O", 0.9694, 0.3449, 0.2281], ["O", 0.6651, 0.8218, 0.5587], ["O", 0.1734, 0.2298, 0.9103], ["O", 0.3599, 0.0599, 0.7352], ["O", 0.0875, 0.0698, 0.7215], ["O", 0.0582, 0.9034, 0.4665], ["O", 0.8837, 0.6327, 0.9152], ["O", 0.4712, 0.6913, 0.0058], ["O", 0.6269, 0.005, 0.0162], ["O", 0.4207, 0.3208, 0.2073], ["Nb", 0.6668, 0.9539, 0.4515], ["Ti", 0.0134, 0.7822, 0.3792], ["O", 0.3866, 0.2841, 0.8158], ["O", 0.0914, 0.5641, 0.1113], ["O", 0.5069, 0.6602, 0.2496], ["O", 0.7084, 0.8469, 0.8991], ["Nb", 0.1895, 0.6087, 0.2206], ["O", 0.5444, 0.7422, 0.7374], ["Nb", 0.4824, 0.0455, 0.0226], ["Nb", 0.4529, 0.6888, 0.8541], ["Ti", 0.0634, 0.2051, 0.6234], ["Nb", 0.9265, 0.3152, 0.3765], ["O", 0.1952, 0.3223, 0.1424], ["O", 0.146, 0.3279, 0.6799], ["O", 0.624, 0.5314, 0.6806], ["O", 0.2806, 0.3059, 0.3921], ["Nb", 0.4684, 0.1888, 0.7308], ["O", 0.5445, 0.3923, 0.9231], ["O", 0.9771, 0.0727, 0.5526], ["Ti", 0.8551, 0.0573, 0.0452], ["Ti", 0.4256, 0.6045, 0.1325], ["O", 0.943, 0.8985, 0.2955]]}, "structure_after_r2scan": {"lattice_angstrom": [[12.378, 0.206, 0.002], [0.206, 11.823, -0.082], [0.002, -0.082, 11.604]], "sites_fractional": [["Nb", 0.1082, 0.3828, 0.8095], ["O", 0.9266, 0.703, 0.4675], ["O", 0.5623, 0.4927, 0.1265], ["Nb", 0.6444, 0.4185, 0.8044], ["O", 0.5249, 0.9086, 0.408], ["O", 0.736, 0.7156, 0.0743], ["O", 0.7664, 0.0786, 0.3986], ["O", 0.1395, 0.465, 0.2798], ["O", 0.9631, 0.1524, 0.3456], ["O", 0.0099, 0.247, 0.7904], ["O", 0.5169, 0.6603, 0.5178], ["O", 0.4151, 0.2112, 0.5701], ["O", 0.7134, 0.5912, 0.2674], ["O", 0.7798, 0.7164, 0.7117], ["Ti", 0.7031, 0.1849, 0.28], ["Nb", 0.0989, 0.13, 0.8873], ["O", 0.8023, 0.1327, 0.1784], ["O", 0.5798, 0.1021, 0.332], ["Nb", 0.5783, 0.5952, 0.3685], ["Ti", 0.6962, 0.5614, 0.1003], ["O", 0.7169, 0.6229, 0.4801], ["Nb", 0.6335, 0.6815, 0.6133], ["Ti", 0.8177, 0.863, 0.6525], ["O", 0.9046, 0.4809, 0.3919], ["O", 0.9649, 0.8592, 0.6813], ["O", 0.863, 0.9202, 0.0728], ["O", 0.3231, 0.5198, 0.2457], ["Ti", 0.2727, 0.3663, 0.2618], ["O", 0.3832, 0.4479, 0.0298], ["O", 0.6542, 0.5772, 0.9236], ["O", 0.2386, 0.4592, 0.8475], ["O", 0.7693, 0.9844, 0.7289], ["Ti", 0.6983, 0.012, 0.8679], ["Nb", 0.3088, 0.9358, 0.7868], ["O", 0.57, 0.0828, 0.8254], ["O", 0.7103, 0.8696, 0.2811], ["O", 0.2869, 0.6781, 0.1174], ["O", 0.9932, 0.4863, 0.7929], ["Ti", 0.0722, 0.4006, 0.1359], ["Nb", 0.5099, 0.3318, 0.0958], ["O", 0.012, 0.107, 0.0171], ["Nb", 0.7418, 0.7012, 0.8758], ["Ti", 0.8975, 0.4737, 0.9193], ["Ti", 0.4624, 0.014, 0.3164], ["O", 0.1258, 0.7216, 0.31], ["O", 0.4606, 0.1923, 0.0227], ["Nb", 0.8078, 0.8182, 0.1816], ["O", 0.7977, 0.1066, 0.9282], ["O", 0.7883, 0.3953, 0.8412], ["Ti", 0.3755, 0.411, 0.8773], ["Ti", 0.0662, 0.9463, 0.6257], ["Nb", 0.9182, 0.0249, 0.4158], ["Ti", 0.294, 0.178, 0.486], ["O", 0.1736, 0.1342, 0.5602], ["O", 0.4198, 0.9339, 0.9175], ["O", 0.3445, 0.7684, 0.7945], ["O", 0.2129, 0.0137, 0.8903], ["O", 0.4447, 0.5278, 0.8034], ["O", 0.6302, 0.2718, 0.1709], ["O", 0.6005, 0.0703, 0.5773], ["O", 0.0121, 0.3889, 0.9828], ["O", 0.5472, 0.4573, 0.3808], ["O", 0.3408, 0.0693, 0.3849], ["O", 0.2018, 0.8986, 0.6745], ["O", 0.8093, 0.4776, 0.0642], ["O", 0.4399, 0.9872, 0.1626], ["O", 0.7713, 0.2962, 0.3637], ["Ti", 0.838, 0.6128, 0.3786], ["O", 0.604, 0.2928, 0.711], ["O", 0.9747, 0.293, 0.5224], ["O", 0.899, 0.7012, 0.2546], ["O", 0.815, 0.9178, 0.5036], ["O", 0.9702, 0.3361, 0.2216], ["O", 0.6571, 0.837, 0.5787], ["O", 0.1841, 0.2514, 0.9033], ["O", 0.3874, 0.0377, 0.7113], ["O", 0.0688, 0.0634, 0.7387], ["O", 0.0466, 0.9057, 0.4633], ["O", 0.8739, 0.6323, 0.9108], ["O", 0.4663, 0.6846, 0.0076], ["O", 0.6303, 0.0024, 0.0264], ["O", 0.4121, 0.3168, 0.215], ["Nb", 0.654, 0.9769, 0.4696], ["Ti", 0.0013, 0.7863, 0.3684], ["O", 0.404, 0.2701, 0.7987], ["O", 0.0894, 0.5616, 0.0976], ["O", 0.4868, 0.6641, 0.2543], ["O", 0.7233, 0.8538, 0.8964], ["Nb", 0.1831, 0.6091, 0.2093], ["O", 0.5773, 0.7325, 0.7743], ["Nb", 0.4868, 0.0336, 0.0169], ["Nb", 0.4565, 0.68, 0.852], ["Ti", 0.0525, 0.2067, 0.6301], ["Nb", 0.9183, 0.318, 0.3739], ["O", 0.193, 0.311, 0.1407], ["O", 0.1427, 0.3354, 0.6621], ["O", 0.6455, 0.5327, 0.6908], ["O", 0.2571, 0.297, 0.3978], ["Nb", 0.4934, 0.1783, 0.7057], ["O", 0.5567, 0.3704, 0.9274], ["O", 0.9672, 0.0753, 0.5631], ["Ti", 0.8721, 0.0716, 0.0548], ["Ti", 0.4164, 0.5945, 0.136], ["O", 0.9281, 0.9078, 0.2905]]}, "run_times": ["r²SCAN and HSE06 on the channel's crystal in our DFT code (8 atoms): 279 s on 16 vCPUs (AMD EPYC).", "melt, quench and vibrations of the glass with PET-MAD, 6 runs (104 atoms): 1,582 to 1,771 s each on 4 vCPUs (AMD EPYC).", "r²SCAN relaxation of the glass in our DFT code, 6 runs (104 atoms): 267 to 966 s each on 16 vCPUs (AMD EPYC, Intel Xeon).", "levels of the glass in our DFT code, once with HSE06 and twice with dielectric-dependent PBE0, 6 runs (104 atoms): 393 to 732 s each on 16 vCPUs (AMD EPYC, Intel Xeon).", "melt and quench of the insulator on the channel with PET-MAD, 10 runs (243 atoms): 1,373 to 2,457 s each on 16 vCPUs (AMD EPYC).", "r²SCAN relaxation of the stack in our DFT code, 10 runs (243 atoms): 289 to 676 s each on 16 vCPUs (AMD EPYC, Intel Xeon)."]}